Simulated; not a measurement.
{"material": "amorphous Be₀.₇Y₀.₃O₁.₁₅ on GaN", "family": "amorphous insulators on GaN and silicon carbide", "design": {"channel": "GaN", "host": "Be", "guest": "Y", "share": 0.3, "nitrogen": 0}, "what": "one periodic stack of amorphous Be₀.₇Y₀.₃O₁.₁₅ and GaN(0001), with two interfaces", "formula": "Be42Ga120Y18H18N120O78", "method": "Quenched from the melt with the learned potential PET-MAD, and partly relaxed in r²SCAN with the channel's inner planes held. The barriers use this stack's line-up, HSE06 edges for the channel, and dielectric-dependent PBE0 edges for the vibrating glass. The channel is two mirrored halves, whose backs are capped with hydrogen and face each other across a gap.", "check_against_measurements": {"summary": "Barriers for holes were compared with 18 photoemission values from three groups, mostly of simple oxides on GaN. A change of insulator within one group's values was 0.63 eV off, against 1.03 eV for predicting no change, but among the metal oxides alone it was hardly better than predicting no change. Barriers for electrons failed the same check (1.6 eV off, no better than no change), and oxynitrides, the interface's own dipole and the other properties are unchecked.", "properties": {"barrier for holes": {"bar": "missed, with an error in a change of 0.63 eV, where 0.5 was allowed and predicting no change gives 1.03", "least_change_taken_as_resolved": "0.65 eV"}}, "failed": {"barrier for electrons": "an error in a change of 1.63 eV, against a bar of 0.50 and 1.60 for predicting no change"}}, "known_limit": "Against 12 measured cases on GaN and SiC, ten of this method's conduction edges were within about 0.8 eV, as often high as low. MgO's was about 3 eV too low, and that of an oxide of Al and Ti 1.5 eV too high. So a change in the barrier for electrons between insulators was no better than predicting none.", "caveats": ["By our own rule, a cell is partly crystallised if its cations' strongest Bragg peak is over half a perfect crystal's. Glassy ones have 0.15 to 0.4 of it, and some lie between.", "The hybrid's gaps of these glasses can miss those of real films by about 2 eV either way. Silica's is 9.9 eV against a measured 8.9 (Afanas'ev and Stesmans, 2000), and MgO's barriers on GaN are 2.3 eV for holes and 0.1 for electrons, against a measured 1.2 and 2.8 (Supardan and colleagues, 2019)."], "quench_ps": 14.1, "partly_crystallised": false, "strongest_bragg_peak_of_the_cations": 0.14, "barriers_ev": {"electrons": 2.34, "holes": 1.442}, "r2scan_gap_at_one_k_point_ev": 2.204, "largest_force_left_ev_angstrom": 0.057, "structure_from_learned_potential": {"lattice_angstrom": [[9.567, 5.524, 0.0], [-9.567, 5.524, 0.0], [0.0, 0.0, 44.997]], "sites_fractional": [["Ga", 0.9974, 0.497, 0.6208], ["Ga", 0.1638, 0.8314, 0.622], ["Ga", 0.0005, 0.0037, 0.6222], ["Ga", 0.1658, 0.3394, 0.622], ["Ga", 0.3301, 0.6657, 0.6241], ["Ga", 0.3233, 0.1622, 0.6258], ["Ga", 0.4985, 0.5005, 0.6236], ["Ga", 0.6684, 0.8323, 0.6239], ["Ga", 0.497, 0.9937, 0.6233], ["Ga", 0.659, 0.3271, 0.6246], ["Ga", 0.8349, 0.6627, 0.6224], ["Ga", 0.8305, 0.165, 0.6235], ["N", 0.1644, 0.6653, 0.6079], ["N", 0.3318, 0.0001, 0.61], ["N", 0.1661, 0.1713, 0.6092], ["N", 0.3348, 0.5039, 0.6084], ["N", 0.4996, 0.8292, 0.6096], ["N", 0.4928, 0.329, 0.6108], ["N", 0.6677, 0.6644, 0.6099], ["N", 0.8323, 1.0, 0.6088], ["N", 0.6626, 0.162, 0.6098], ["N", 0.8267, 0.4924, 0.6088], ["N", 0.9993, 0.8355, 0.6089], ["N", 0.9956, 0.3299, 0.6084], ["Ga", 0.1671, 0.6667, 0.5652], ["Ga", 0.3335, 0.0006, 0.5662], ["Ga", 0.1674, 0.1675, 0.5658], ["Ga", 0.3339, 0.5012, 0.5656], ["Ga", 0.4999, 0.8324, 0.5661], ["Ga", 0.4988, 0.3325, 0.5667], ["Ga", 0.6666, 0.6664, 0.5661], ["Ga", 0.833, 0.0001, 0.5657], ["Ga", 0.6663, 0.1661, 0.5662], ["Ga", 0.832, 0.4986, 0.5656], ["Ga", 0.0001, 0.8338, 0.5655], ["Ga", 0.9993, 0.3324, 0.5653], ["N", 0.0, 0.5, 0.5516], ["N", 0.1667, 0.8333, 0.5516], ["N", 0.0, 0.0, 0.5516], ["N", 0.1667, 0.3333, 0.5516], ["N", 0.3333, 0.6667, 0.5516], ["N", 0.3333, 0.1667, 0.5516], ["N", 0.5, 0.5, 0.5516], ["N", 0.6667, 0.8333, 0.5516], ["N", 0.5, 0.0, 0.5516], ["N", 0.6667, 0.3333, 0.5516], ["N", 0.8333, 0.6667, 0.5516], ["N", 0.8333, 0.1667, 0.5516], ["Ga", 0.0, 0.5, 0.5081], ["Ga", 0.1667, 0.8333, 0.5081], ["Ga", 0.0, 0.0, 0.5081], ["Ga", 0.1667, 0.3333, 0.5081], ["Ga", 0.3333, 0.6667, 0.5081], ["Ga", 0.3333, 0.1667, 0.5081], ["Ga", 0.5, 0.5, 0.5081], ["Ga", 0.6667, 0.8333, 0.5081], ["Ga", 0.5, 0.0, 0.5081], ["Ga", 0.6667, 0.3333, 0.5081], ["Ga", 0.8333, 0.6667, 0.5081], ["Ga", 0.8333, 0.1667, 0.5081], ["N", 0.1667, 0.6667, 0.4939], ["N", 0.3333, 1.0, 0.4939], ["N", 0.1667, 0.1667, 0.4939], ["N", 0.3333, 0.5, 0.4939], ["N", 0.5, 0.8333, 0.4939], ["N", 0.5, 0.3333, 0.4939], ["N", 0.6667, 0.6667, 0.4939], ["N", 0.8333, 1.0, 0.4939], ["N", 0.6667, 0.1667, 0.4939], ["N", 0.8333, 0.5, 0.4939], ["N", 0.0, 0.8333, 0.4939], ["N", 1.0, 0.3333, 0.4939], ["Ga", 0.1667, 0.6667, 0.4504], ["Ga", 0.3333, 1.0, 0.4504], ["Ga", 0.1667, 0.1667, 0.4504], ["Ga", 0.3333, 0.5, 0.4504], ["Ga", 0.5, 0.8333, 0.4504], ["Ga", 0.5, 0.3333, 0.4504], ["Ga", 0.6667, 0.6667, 0.4504], ["Ga", 0.8333, 1.0, 0.4504], ["Ga", 0.6667, 0.1667, 0.4504], ["Ga", 0.8333, 0.5, 0.4504], ["Ga", 0.0, 0.8333, 0.4504], ["Ga", 1.0, 0.3333, 0.4504], ["N", 0.0, 0.5, 0.4362], ["N", 0.1667, 0.8333, 0.4362], ["N", 0.0, 0.0, 0.4362], ["N", 0.1667, 0.3333, 0.4362], ["N", 0.3333, 0.6667, 0.4362], ["N", 0.3333, 0.1667, 0.4362], ["N", 0.5, 0.5, 0.4362], ["N", 0.6667, 0.8333, 0.4362], ["N", 0.5, 0.0, 0.4362], ["N", 0.6667, 0.3333, 0.4362], ["N", 0.8333, 0.6667, 0.4362], ["N", 0.8333, 0.1667, 0.4362], ["Ga", 0.0, 0.5, 0.3927], ["Ga", 0.1667, 0.8333, 0.3927], ["Ga", 0.0, 0.0, 0.3927], ["Ga", 0.1667, 0.3333, 0.3927], ["Ga", 0.3333, 0.6667, 0.3927], ["Ga", 0.3333, 0.1667, 0.3927], ["Ga", 0.5, 0.5, 0.3927], ["Ga", 0.6667, 0.8333, 0.3927], ["Ga", 0.5, 0.0, 0.3927], ["Ga", 0.6667, 0.3333, 0.3927], ["Ga", 0.8333, 0.6667, 0.3927], ["Ga", 0.8333, 0.1667, 0.3927], ["N", 0.1667, 0.6667, 0.3784], ["N", 0.3333, 1.0, 0.3784], ["N", 0.1667, 0.1667, 0.3784], ["N", 0.3333, 0.5, 0.3784], ["N", 0.5, 0.8333, 0.3784], ["N", 0.5, 0.3333, 0.3784], ["N", 0.6667, 0.6667, 0.3784], ["N", 0.8333, 1.0, 0.3784], ["N", 0.6667, 0.1667, 0.3784], ["N", 0.8333, 0.5, 0.3784], ["N", 0.0, 0.8333, 0.3784], ["N", 1.0, 0.3333, 0.3784], ["H", 0.3333, 1.0, 0.3558], ["H", 0.1667, 0.1667, 0.3558], ["H", 0.3333, 0.5, 0.3558], ["H", 0.5, 0.8333, 0.3558], ["H", 0.6667, 0.6667, 0.3558], ["H", 0.6667, 0.1667, 0.3558], ["H", 0.8333, 0.5, 0.3558], ["H", 0.0, 0.8333, 0.3558], ["H", 1.0, 0.3333, 0.3558], ["Ga", 0.9993, 0.4958, 0.998], ["Ga", 0.164, 0.8345, 0.997], ["Ga", 0.9984, 0.9987, 0.0041], ["Ga", 0.1655, 0.3308, 0.9998], ["Ga", 0.3362, 0.6695, 0.9977], ["Ga", 0.3314, 0.1647, 0.0028], ["Ga", 0.4934, 0.4923, 0.9995], ["Ga", 0.6716, 0.8342, 0.0004], ["Ga", 0.4992, 0.9986, 0.9999], ["Ga", 0.6667, 0.331, 0.9998], ["Ga", 0.8277, 0.6586, 0.0002], ["Ga", 0.8382, 0.1667, 0.0004], ["N", 0.1663, 0.6676, 0.012], ["N", 0.3299, 0.9961, 0.0145], ["N", 0.1674, 0.1667, 0.0156], ["N", 0.3313, 0.5002, 0.0133], ["N", 0.5025, 0.8335, 0.013], ["N", 0.5004, 0.3318, 0.0148], ["N", 0.6605, 0.6605, 0.0139], ["N", 0.8318, 0.9994, 0.0161], ["N", 0.668, 0.164, 0.014], ["N", 0.8334, 0.4946, 0.0141], ["N", 0.9962, 0.8279, 0.014], ["N", 0.0028, 0.3349, 0.0149], ["Ga", 0.1665, 0.6668, 0.0562], ["Ga", 0.3324, 0.9986, 0.0577], ["Ga", 0.1671, 0.1676, 0.0586], ["Ga", 0.3331, 0.5004, 0.0571], ["Ga", 0.5002, 0.8332, 0.0571], ["Ga", 0.5009, 0.3339, 0.058], ["Ga", 0.6658, 0.6657, 0.0574], ["Ga", 0.8325, 0.0002, 0.0586], ["Ga", 0.6671, 0.1663, 0.0574], ["Ga", 0.8338, 0.4989, 0.0574], ["Ga", 0.0, 0.8318, 0.0576], ["Ga", 0.0006, 0.3341, 0.0577], ["N", 0.0, 0.5, 0.0719], ["N", 0.1667, 0.8333, 0.0719], ["N", 0.0, 0.0, 0.0719], ["N", 0.1667, 0.3333, 0.0719], ["N", 0.3333, 0.6667, 0.0719], ["N", 0.3333, 0.1667, 0.0719], ["N", 0.5, 0.5, 0.0719], ["N", 0.6667, 0.8333, 0.0719], ["N", 0.5, 0.0, 0.0719], ["N", 0.6667, 0.3333, 0.0719], ["N", 0.8333, 0.6667, 0.0719], ["N", 0.8333, 0.1667, 0.0719], ["Ga", 0.0, 0.5, 0.1154], ["Ga", 0.1667, 0.8333, 0.1154], ["Ga", 0.0, 0.0, 0.1154], ["Ga", 0.1667, 0.3333, 0.1154], ["Ga", 0.3333, 0.6667, 0.1154], ["Ga", 0.3333, 0.1667, 0.1154], ["Ga", 0.5, 0.5, 0.1154], ["Ga", 0.6667, 0.8333, 0.1154], ["Ga", 0.5, 0.0, 0.1154], ["Ga", 0.6667, 0.3333, 0.1154], ["Ga", 0.8333, 0.6667, 0.1154], ["Ga", 0.8333, 0.1667, 0.1154], ["N", 0.1667, 0.6667, 0.1297], ["N", 0.3333, 1.0, 0.1297], ["N", 0.1667, 0.1667, 0.1297], ["N", 0.3333, 0.5, 0.1297], ["N", 0.5, 0.8333, 0.1297], ["N", 0.5, 0.3333, 0.1297], ["N", 0.6667, 0.6667, 0.1297], ["N", 0.8333, 1.0, 0.1297], ["N", 0.6667, 0.1667, 0.1297], ["N", 0.8333, 0.5, 0.1297], ["N", 0.0, 0.8333, 0.1297], ["N", 1.0, 0.3333, 0.1297], ["Ga", 0.1667, 0.6667, 0.1732], ["Ga", 0.3333, 1.0, 0.1732], ["Ga", 0.1667, 0.1667, 0.1732], ["Ga", 0.3333, 0.5, 0.1732], ["Ga", 0.5, 0.8333, 0.1732], ["Ga", 0.5, 0.3333, 0.1732], ["Ga", 0.6667, 0.6667, 0.1732], ["Ga", 0.8333, 1.0, 0.1732], ["Ga", 0.6667, 0.1667, 0.1732], ["Ga", 0.8333, 0.5, 0.1732], ["Ga", 0.0, 0.8333, 0.1732], ["Ga", 1.0, 0.3333, 0.1732], ["N", 0.0, 0.5, 0.1874], ["N", 0.1667, 0.8333, 0.1874], ["N", 0.0, 0.0, 0.1874], ["N", 0.1667, 0.3333, 0.1874], ["N", 0.3333, 0.6667, 0.1874], ["N", 0.3333, 0.1667, 0.1874], ["N", 0.5, 0.5, 0.1874], ["N", 0.6667, 0.8333, 0.1874], ["N", 0.5, 0.0, 0.1874], ["N", 0.6667, 0.3333, 0.1874], ["N", 0.8333, 0.6667, 0.1874], ["N", 0.8333, 0.1667, 0.1874], ["Ga", 0.0, 0.5, 0.2309], ["Ga", 0.1667, 0.8333, 0.2309], ["Ga", 0.0, 0.0, 0.2309], ["Ga", 0.1667, 0.3333, 0.2309], ["Ga", 0.3333, 0.6667, 0.2309], ["Ga", 0.3333, 0.1667, 0.2309], ["Ga", 0.5, 0.5, 0.2309], ["Ga", 0.6667, 0.8333, 0.2309], ["Ga", 0.5, 0.0, 0.2309], ["Ga", 0.6667, 0.3333, 0.2309], ["Ga", 0.8333, 0.6667, 0.2309], ["Ga", 0.8333, 0.1667, 0.2309], ["N", 0.1667, 0.6667, 0.2451], ["N", 0.3333, 1.0, 0.2451], ["N", 0.1667, 0.1667, 0.2451], ["N", 0.3333, 0.5, 0.2451], ["N", 0.5, 0.8333, 0.2451], ["N", 0.5, 0.3333, 0.2451], ["N", 0.6667, 0.6667, 0.2451], ["N", 0.8333, 1.0, 0.2451], ["N", 0.6667, 0.1667, 0.2451], ["N", 0.8333, 0.5, 0.2451], ["N", 0.0, 0.8333, 0.2451], ["N", 1.0, 0.3333, 0.2451], ["H", 0.3333, 1.0, 0.2678], ["H", 0.1667, 0.1667, 0.2678], ["H", 0.3333, 0.5, 0.2678], ["H", 0.5, 0.8333, 0.2678], ["H", 0.6667, 0.6667, 0.2678], ["H", 0.6667, 0.1667, 0.2678], ["H", 0.8333, 0.5, 0.2678], ["H", 0.0, 0.8333, 0.2678], ["H", 1.0, 0.3333, 0.2678], ["Y", 0.4007, 0.1646, 0.8699], ["O", 0.1597, 0.3088, 0.9586], ["O", 0.2495, 0.4318, 0.818], ["Y", 0.341, 0.8536, 0.9256], ["Y", 0.4591, 0.1321, 0.692], ["O", 0.0073, 0.0284, 0.6635], ["O", 0.3384, 0.27, 0.9103], ["Be", 0.0093, 0.6507, 0.6717], ["O", 0.6654, 0.1694, 0.7148], ["Y", 0.1516, 0.8184, 0.8551], ["O", 0.9532, 0.6974, 0.8786], ["Be", 0.7567, 0.1665, 0.8009], ["Be", 0.6981, 0.129, 0.746], ["O", 0.6149, 0.5643, 0.7689], ["O", 0.8746, 0.7249, 0.7406], ["O", 0.8371, 0.161, 0.6652], ["Be", 0.8074, 0.1018, 0.887], ["O", 0.4734, 0.8936, 0.8854], ["O", 0.552, 0.3026, 0.776], ["Be", 0.1169, 0.1297, 0.846], ["O", 0.4075, 0.9626, 0.7618], ["Be", 0.9234, 0.0951, 0.6768], ["Be", 0.2991, 0.8448, 0.7414], ["Y", 0.3673, 0.1039, 0.7881], ["O", 0.6959, 0.8453, 0.6642], ["O", 0.9366, 0.4782, 0.7424], ["Be", 0.3168, 0.8174, 0.675], ["O", 0.7877, 0.2347, 0.77], ["Be", 0.5769, 0.3508, 0.7426], ["Be", 0.5544, 0.4328, 0.7882], ["O", 0.8738, 0.0307, 0.7081], ["O", 0.433, 0.2598, 0.7254], ["Y", 0.9734, 0.659, 0.9287], ["O", 0.2649, 0.9741, 0.8973], ["O", 0.4723, 0.9583, 0.6646], ["O", 0.8221, 0.4623, 0.9056], ["Be", 0.045, 0.2501, 0.8964], ["Be", 0.7209, 0.3301, 0.8426], ["Be", 0.3113, 0.3578, 0.8852], ["Be", 0.5115, 0.9037, 0.7665], ["Be", 0.8636, 0.9052, 0.9471], ["O", 0.8021, 0.6224, 0.9605], ["O", 0.3527, 0.4411, 0.7104], ["O", 0.703, 0.0502, 0.9117], ["Y", 0.8202, 0.3681, 0.6954], ["Be", 0.992, 0.5778, 0.8198], ["O", 0.3035, 0.8813, 0.7076], ["Be", 0.0079, 0.1688, 0.9498], ["Be", 0.3193, 0.4259, 0.676], ["O", 0.1469, 0.5003, 0.7103], ["Be", 0.1403, 0.0703, 0.6875], ["O", 0.6378, 0.9676, 0.7458], ["O", 0.8526, 0.8553, 0.7987], ["O", 0.2034, 0.6972, 0.7518], ["O", 0.3511, 0.177, 0.9603], ["Y", 0.1851, 0.5052, 0.9328], ["Be", 0.2355, 0.3505, 0.7878], ["Be", 0.8575, 0.9865, 0.785], ["Be", 0.5479, 0.6587, 0.8679], ["O", 0.4676, 0.466, 0.9575], ["O", 0.6188, 0.7579, 0.8975], ["O", 0.2369, 0.2083, 0.7847], ["O", 0.774, 0.993, 0.8615], ["Y", 0.6237, 0.7003, 0.8064], ["O", 0.4712, 0.4962, 0.6642], ["Be", 0.8843, 0.5854, 0.7334], ["O", 0.2736, 0.2485, 0.8526], ["Be", 0.5128, 0.5473, 0.6973], ["O", 0.1808, 0.3874, 0.6619], ["O", 0.8736, 0.6619, 0.6623], ["Y", 0.6451, 0.6448, 0.9354], ["Be", 0.487, 0.1604, 0.9574], ["O", 0.0053, 0.7252, 0.8138], ["Be", 0.1058, 0.0816, 0.7735], ["O", 0.155, 0.8507, 0.9557], ["O", 0.5106, 0.7295, 0.8426], ["Be", 0.1421, 0.8272, 0.6988], ["Be", 0.0013, 0.1068, 0.7292], ["Be", 0.8597, 0.0723, 0.8344], ["O", 0.4785, 0.7957, 0.7904], ["O", 0.0216, 0.129, 0.9149], ["O", 0.6332, 0.2885, 0.9592], ["O", 0.3675, 0.012, 0.8326], ["O", 0.4989, 0.4525, 0.8178], ["O", 0.8784, 0.1834, 0.9605], ["Be", 0.0221, 0.8613, 0.7421], ["Be", 0.3089, 0.2844, 0.7209], ["O", 0.1569, 0.633, 0.8363], ["Be", 0.6069, 0.8987, 0.8991], ["O", 0.6011, 0.3462, 0.8566], ["O", 0.9956, 0.0207, 0.9636], ["O", 0.3463, 0.6815, 0.9564], ["O", 0.0684, 0.9758, 0.8533], ["Be", 0.3749, 0.318, 0.9436], ["O", 0.0079, 0.5069, 0.6623], ["O", 0.8967, 0.8347, 0.921], ["Y", 0.2489, 0.6149, 0.7925], ["O", 0.7154, 0.4697, 0.726], ["O", 0.9735, 0.079, 0.7624], ["O", 0.3017, 0.6697, 0.6651], ["O", 0.1579, 0.8006, 0.663], ["O", 0.6415, 0.2988, 0.6651], ["O", 0.6879, 0.6443, 0.8518], ["O", 0.0999, 0.9353, 0.7718], ["Be", 0.9084, 0.3912, 0.771], ["O", 0.9954, 0.4844, 0.9563], ["O", 0.7731, 0.0347, 0.8047], ["O", 0.0137, 0.1797, 0.8364], ["O", 0.1833, 0.3869, 0.8899], ["O", 0.1513, 0.1783, 0.7144], ["O", 0.0237, 0.6613, 0.7071], ["O", 0.4458, 0.4851, 0.8698], ["O", 0.1646, 0.663, 0.9085], ["Be", 0.1601, 0.5182, 0.6757], ["Y", 0.058, 0.4014, 0.8469], ["Be", 0.2394, 0.4634, 0.7289], ["Be", 0.8683, 0.5341, 0.8754], ["Be", 0.3584, 0.4079, 0.8365], ["Y", 0.6509, 0.9676, 0.6962], ["O", 0.6387, 0.6608, 0.7125], ["O", 0.2355, 0.4417, 0.7621], ["Be", 0.5793, 0.4785, 0.8506], ["Be", 0.9771, 0.825, 0.7966], ["Y", 0.79, 0.2748, 0.9299], ["O", 0.2864, 0.1306, 0.667], ["Y", 0.5398, 0.9342, 0.8391], ["Y", 0.1554, 0.0394, 0.9284], ["Y", 0.8559, 0.834, 0.8728], ["O", 0.6952, 0.1897, 0.8291], ["O", 0.0777, 0.9204, 0.709], ["O", 0.875, 0.4632, 0.8457], ["O", 0.9166, 0.2623, 0.8869], ["Be", 0.698, 0.6111, 0.7395], ["O", 0.001, 0.4622, 0.7981], ["Be", 0.0926, 0.5856, 0.7293], ["O", 0.7136, 0.8341, 0.9604], ["O", 0.4738, 0.0166, 0.9594], ["Y", 0.842, 0.803, 0.6917]]}, "structure_after_r2scan": {"lattice_angstrom": [[9.567, 5.524, 0.0], [-9.567, 5.524, 0.0], [0.0, 0.0, 44.997]], "sites_fractional": [["Ga", 0.999, 0.4987, 0.6211], ["Ga", 0.1653, 0.833, 0.6221], ["Ga", 0.0018, 0.0057, 0.6224], ["Ga", 0.1672, 0.3408, 0.6224], ["Ga", 0.3316, 0.6675, 0.6243], ["Ga", 0.3248, 0.1637, 0.6259], ["Ga", 0.4996, 0.5018, 0.6237], ["Ga", 0.6704, 0.8342, 0.6242], ["Ga", 0.4989, 0.9955, 0.6235], ["Ga", 0.6608, 0.3289, 0.6247], ["Ga", 0.8365, 0.6645, 0.6228], ["Ga", 0.8321, 0.1667, 0.6237], ["N", 0.1657, 0.6669, 0.608], ["N", 0.3333, 0.0016, 0.61], ["N", 0.1677, 0.1728, 0.6093], ["N", 0.3361, 0.5053, 0.6086], ["N", 0.5013, 0.8309, 0.6097], ["N", 0.4943, 0.3304, 0.6108], ["N", 0.6692, 0.6659, 0.6101], ["N", 0.8338, 0.0017, 0.6088], ["N", 0.6642, 0.1638, 0.6098], ["N", 0.8285, 0.4943, 0.609], ["N", 0.0008, 0.8374, 0.6091], ["N", 0.9974, 0.3318, 0.6086], ["Ga", 0.1672, 0.6668, 0.5653], ["Ga", 0.3337, 0.0009, 0.5663], ["Ga", 0.1675, 0.1679, 0.5659], ["Ga", 0.334, 0.5014, 0.5657], ["Ga", 0.5001, 0.8326, 0.5662], ["Ga", 0.4989, 0.3326, 0.5668], ["Ga", 0.6668, 0.6667, 0.5663], ["Ga", 0.8332, 0.0002, 0.5658], ["Ga", 0.6665, 0.1663, 0.5662], ["Ga", 0.8322, 0.4988, 0.5657], ["Ga", 0.0002, 0.834, 0.5657], ["Ga", 0.9995, 0.3326, 0.5655], ["N", 0.0, 0.5, 0.5516], ["N", 0.1667, 0.8333, 0.5516], ["N", 0.0, 0.0, 0.5516], ["N", 0.1667, 0.3333, 0.5516], ["N", 0.3333, 0.6667, 0.5516], ["N", 0.3333, 0.1667, 0.5516], ["N", 0.5, 0.5, 0.5516], ["N", 0.6667, 0.8333, 0.5516], ["N", 0.5, 0.0, 0.5516], ["N", 0.6667, 0.3333, 0.5516], ["N", 0.8333, 0.6667, 0.5516], ["N", 0.8333, 0.1667, 0.5516], ["Ga", 0.0, 0.5, 0.5081], ["Ga", 0.1667, 0.8333, 0.5081], ["Ga", 0.0, 0.0, 0.5081], ["Ga", 0.1667, 0.3333, 0.5081], ["Ga", 0.3333, 0.6667, 0.5081], ["Ga", 0.3333, 0.1667, 0.5081], ["Ga", 0.5, 0.5, 0.5081], ["Ga", 0.6667, 0.8333, 0.5081], ["Ga", 0.5, 0.0, 0.5081], ["Ga", 0.6667, 0.3333, 0.5081], ["Ga", 0.8333, 0.6667, 0.5081], ["Ga", 0.8333, 0.1667, 0.5081], ["N", 0.1667, 0.6667, 0.4939], ["N", 0.3333, 1.0, 0.4939], ["N", 0.1667, 0.1667, 0.4939], ["N", 0.3333, 0.5, 0.4939], ["N", 0.5, 0.8333, 0.4939], ["N", 0.5, 0.3333, 0.4939], ["N", 0.6667, 0.6667, 0.4939], ["N", 0.8333, 1.0, 0.4939], ["N", 0.6667, 0.1667, 0.4939], ["N", 0.8333, 0.5, 0.4939], ["N", 0.0, 0.8333, 0.4939], ["N", 1.0, 0.3333, 0.4939], ["Ga", 0.1667, 0.6667, 0.4504], ["Ga", 0.3333, 1.0, 0.4504], ["Ga", 0.1667, 0.1667, 0.4504], ["Ga", 0.3333, 0.5, 0.4504], ["Ga", 0.5, 0.8333, 0.4504], ["Ga", 0.5, 0.3333, 0.4504], ["Ga", 0.6667, 0.6667, 0.4504], ["Ga", 0.8333, 1.0, 0.4504], ["Ga", 0.6667, 0.1667, 0.4504], ["Ga", 0.8333, 0.5, 0.4504], ["Ga", 0.0, 0.8333, 0.4504], ["Ga", 1.0, 0.3333, 0.4504], ["N", 0.0, 0.5, 0.4362], ["N", 0.1667, 0.8333, 0.4362], ["N", 0.0, 0.0, 0.4362], ["N", 0.1667, 0.3333, 0.4362], ["N", 0.3333, 0.6667, 0.4362], ["N", 0.3333, 0.1667, 0.4362], ["N", 0.5, 0.5, 0.4362], ["N", 0.6667, 0.8333, 0.4362], ["N", 0.5, 0.0, 0.4362], ["N", 0.6667, 0.3333, 0.4362], ["N", 0.8333, 0.6667, 0.4362], ["N", 0.8333, 0.1667, 0.4362], ["Ga", 0.0, 0.5, 0.3927], ["Ga", 0.1667, 0.8333, 0.3927], ["Ga", 0.0, 0.0, 0.3927], ["Ga", 0.1667, 0.3333, 0.3927], ["Ga", 0.3333, 0.6667, 0.3927], ["Ga", 0.3333, 0.1667, 0.3927], ["Ga", 0.5, 0.5, 0.3927], ["Ga", 0.6667, 0.8333, 0.3927], ["Ga", 0.5, 0.0, 0.3927], ["Ga", 0.6667, 0.3333, 0.3927], ["Ga", 0.8333, 0.6667, 0.3927], ["Ga", 0.8333, 0.1667, 0.3927], ["N", 0.1667, 0.6667, 0.3784], ["N", 0.3333, 1.0, 0.3784], ["N", 0.1667, 0.1667, 0.3784], ["N", 0.3333, 0.5, 0.3784], ["N", 0.5, 0.8333, 0.3784], ["N", 0.5, 0.3333, 0.3784], ["N", 0.6667, 0.6667, 0.3784], ["N", 0.8333, 1.0, 0.3784], ["N", 0.6667, 0.1667, 0.3784], ["N", 0.8333, 0.5, 0.3784], ["N", 0.0, 0.8333, 0.3784], ["N", 1.0, 0.3333, 0.3784], ["H", 0.3333, 1.0, 0.3558], ["H", 0.1667, 0.1667, 0.3558], ["H", 0.3333, 0.5, 0.3558], ["H", 0.5, 0.8333, 0.3558], ["H", 0.6667, 0.6667, 0.3558], ["H", 0.6667, 0.1667, 0.3558], ["H", 0.8333, 0.5, 0.3558], ["H", 0.0, 0.8333, 0.3558], ["H", 1.0, 0.3333, 0.3558], ["Ga", 0.0008, 0.498, 0.9982], ["Ga", 0.166, 0.8369, 0.9971], ["Ga", 0.9998, 0.0007, 0.004], ["Ga", 0.1667, 0.3326, 1.0], ["Ga", 0.3373, 0.6713, 0.9981], ["Ga", 0.333, 0.1668, 0.0029], ["Ga", 0.4957, 0.4952, 0.9994], ["Ga", 0.6734, 0.8354, 0.0002], ["Ga", 0.5007, 0.0005, 0.9999], ["Ga", 0.6678, 0.3332, 0.9999], ["Ga", 0.8296, 0.6607, 0.0003], ["Ga", 0.8397, 0.1687, 0.0004], ["N", 0.1677, 0.6697, 0.0122], ["N", 0.3318, 0.9984, 0.0146], ["N", 0.1688, 0.1683, 0.0156], ["N", 0.3331, 0.502, 0.0133], ["N", 0.5044, 0.8355, 0.013], ["N", 0.5019, 0.3341, 0.0148], ["N", 0.6624, 0.6623, 0.014], ["N", 0.8332, 0.0012, 0.0159], ["N", 0.6696, 0.166, 0.0139], ["N", 0.8348, 0.4963, 0.0141], ["N", 0.998, 0.8303, 0.014], ["N", 0.0041, 0.3368, 0.015], ["Ga", 0.1665, 0.6671, 0.0563], ["Ga", 0.3325, 0.9988, 0.0577], ["Ga", 0.1673, 0.1678, 0.0586], ["Ga", 0.3333, 0.5006, 0.057], ["Ga", 0.5005, 0.8335, 0.057], ["Ga", 0.5011, 0.3343, 0.058], ["Ga", 0.6658, 0.6658, 0.0574], ["Ga", 0.8325, 0.0004, 0.0585], ["Ga", 0.6673, 0.1665, 0.0573], ["Ga", 0.8339, 0.499, 0.0574], ["Ga", 0.0002, 0.8321, 0.0575], ["Ga", 0.0007, 0.3344, 0.0577], ["N", 0.0, 0.5, 0.0719], ["N", 0.1667, 0.8333, 0.0719], ["N", 0.0, 0.0, 0.0719], ["N", 0.1667, 0.3333, 0.0719], ["N", 0.3333, 0.6667, 0.0719], ["N", 0.3333, 0.1667, 0.0719], ["N", 0.5, 0.5, 0.0719], ["N", 0.6667, 0.8333, 0.0719], ["N", 0.5, 0.0, 0.0719], ["N", 0.6667, 0.3333, 0.0719], ["N", 0.8333, 0.6667, 0.0719], ["N", 0.8333, 0.1667, 0.0719], ["Ga", 0.0, 0.5, 0.1154], ["Ga", 0.1667, 0.8333, 0.1154], ["Ga", 0.0, 0.0, 0.1154], ["Ga", 0.1667, 0.3333, 0.1154], ["Ga", 0.3333, 0.6667, 0.1154], ["Ga", 0.3333, 0.1667, 0.1154], ["Ga", 0.5, 0.5, 0.1154], ["Ga", 0.6667, 0.8333, 0.1154], ["Ga", 0.5, 0.0, 0.1154], ["Ga", 0.6667, 0.3333, 0.1154], ["Ga", 0.8333, 0.6667, 0.1154], ["Ga", 0.8333, 0.1667, 0.1154], ["N", 0.1667, 0.6667, 0.1297], ["N", 0.3333, 1.0, 0.1297], ["N", 0.1667, 0.1667, 0.1297], ["N", 0.3333, 0.5, 0.1297], ["N", 0.5, 0.8333, 0.1297], ["N", 0.5, 0.3333, 0.1297], ["N", 0.6667, 0.6667, 0.1297], ["N", 0.8333, 1.0, 0.1297], ["N", 0.6667, 0.1667, 0.1297], ["N", 0.8333, 0.5, 0.1297], ["N", 0.0, 0.8333, 0.1297], ["N", 1.0, 0.3333, 0.1297], ["Ga", 0.1667, 0.6667, 0.1732], ["Ga", 0.3333, 1.0, 0.1732], ["Ga", 0.1667, 0.1667, 0.1732], ["Ga", 0.3333, 0.5, 0.1732], ["Ga", 0.5, 0.8333, 0.1732], ["Ga", 0.5, 0.3333, 0.1732], ["Ga", 0.6667, 0.6667, 0.1732], ["Ga", 0.8333, 1.0, 0.1732], ["Ga", 0.6667, 0.1667, 0.1732], ["Ga", 0.8333, 0.5, 0.1732], ["Ga", 0.0, 0.8333, 0.1732], ["Ga", 1.0, 0.3333, 0.1732], ["N", 0.0, 0.5, 0.1874], ["N", 0.1667, 0.8333, 0.1874], ["N", 0.0, 0.0, 0.1874], ["N", 0.1667, 0.3333, 0.1874], ["N", 0.3333, 0.6667, 0.1874], ["N", 0.3333, 0.1667, 0.1874], ["N", 0.5, 0.5, 0.1874], ["N", 0.6667, 0.8333, 0.1874], ["N", 0.5, 0.0, 0.1874], ["N", 0.6667, 0.3333, 0.1874], ["N", 0.8333, 0.6667, 0.1874], ["N", 0.8333, 0.1667, 0.1874], ["Ga", 0.0, 0.5, 0.2309], ["Ga", 0.1667, 0.8333, 0.2309], ["Ga", 0.0, 0.0, 0.2309], ["Ga", 0.1667, 0.3333, 0.2309], ["Ga", 0.3333, 0.6667, 0.2309], ["Ga", 0.3333, 0.1667, 0.2309], ["Ga", 0.5, 0.5, 0.2309], ["Ga", 0.6667, 0.8333, 0.2309], ["Ga", 0.5, 0.0, 0.2309], ["Ga", 0.6667, 0.3333, 0.2309], ["Ga", 0.8333, 0.6667, 0.2309], ["Ga", 0.8333, 0.1667, 0.2309], ["N", 0.1667, 0.6667, 0.2451], ["N", 0.3333, 1.0, 0.2451], ["N", 0.1667, 0.1667, 0.2451], ["N", 0.3333, 0.5, 0.2451], ["N", 0.5, 0.8333, 0.2451], ["N", 0.5, 0.3333, 0.2451], ["N", 0.6667, 0.6667, 0.2451], ["N", 0.8333, 1.0, 0.2451], ["N", 0.6667, 0.1667, 0.2451], ["N", 0.8333, 0.5, 0.2451], ["N", 0.0, 0.8333, 0.2451], ["N", 1.0, 0.3333, 0.2451], ["H", 0.3333, 1.0, 0.2678], ["H", 0.1667, 0.1667, 0.2678], ["H", 0.3333, 0.5, 0.2678], ["H", 0.5, 0.8333, 0.2678], ["H", 0.6667, 0.6667, 0.2678], ["H", 0.6667, 0.1667, 0.2678], ["H", 0.8333, 0.5, 0.2678], ["H", 0.0, 0.8333, 0.2678], ["H", 1.0, 0.3333, 0.2678], ["Y", 0.4076, 0.1704, 0.8702], ["O", 0.162, 0.3124, 0.9589], ["O", 0.255, 0.4388, 0.8186], ["Y", 0.3481, 0.8574, 0.9253], ["Y", 0.4635, 0.1373, 0.6922], ["O", 0.0107, 0.0327, 0.6637], ["O", 0.3474, 0.2764, 0.9104], ["Be", 0.0134, 0.6556, 0.6719], ["O", 0.6693, 0.1748, 0.7152], ["Y", 0.1593, 0.8261, 0.855], ["O", 0.9613, 0.7059, 0.8788], ["Be", 0.7636, 0.1751, 0.8015], ["Be", 0.7022, 0.1344, 0.7463], ["O", 0.6185, 0.5685, 0.7689], ["O", 0.8793, 0.7292, 0.7409], ["O", 0.8394, 0.1636, 0.6653], ["Be", 0.8151, 0.1128, 0.8879], ["O", 0.481, 0.9035, 0.8846], ["O", 0.5558, 0.3081, 0.7765], ["Be", 0.125, 0.1392, 0.8459], ["O", 0.4127, 0.9676, 0.762], ["Be", 0.926, 0.0984, 0.6768], ["Be", 0.3041, 0.8498, 0.7415], ["Y", 0.371, 0.1089, 0.7881], ["O", 0.6999, 0.8491, 0.6645], ["O", 0.941, 0.4842, 0.7427], ["Be", 0.3206, 0.822, 0.6751], ["O", 0.7916, 0.2403, 0.7703], ["Be", 0.5807, 0.356, 0.7433], ["Be", 0.5591, 0.4387, 0.7886], ["O", 0.8787, 0.0365, 0.7084], ["O", 0.4366, 0.2643, 0.7259], ["Y", 0.9799, 0.6661, 0.9287], ["O", 0.2721, 0.9802, 0.8976], ["O", 0.476, 0.9627, 0.6649], ["O", 0.8245, 0.4704, 0.9057], ["Be", 0.0532, 0.2567, 0.8965], ["Be", 0.7282, 0.3391, 0.8431], ["Be", 0.3195, 0.3647, 0.8853], ["Be", 0.516, 0.9077, 0.7666], ["Be", 0.867, 0.9084, 0.947], ["O", 0.8085, 0.6275, 0.9606], ["O", 0.3565, 0.4463, 0.7108], ["O", 0.7058, 0.061, 0.9117], ["Y", 0.8231, 0.3738, 0.6957], ["Be", 0.9964, 0.5836, 0.8201], ["O", 0.3075, 0.8858, 0.7077], ["Be", 0.0116, 0.1726, 0.9498], ["Be", 0.3215, 0.4299, 0.6763], ["O", 0.1499, 0.5043, 0.7107], ["Be", 0.1443, 0.0755, 0.6875], ["O", 0.643, 0.9726, 0.7459], ["O", 0.8578, 0.863, 0.7989], ["O", 0.2087, 0.7023, 0.7518], ["O", 0.3549, 0.1816, 0.9606], ["Y", 0.1874, 0.5087, 0.933], ["Be", 0.2383, 0.3551, 0.7885], ["Be", 0.8626, 0.9948, 0.7853], ["Be", 0.5563, 0.6674, 0.8682], ["O", 0.4752, 0.4717, 0.9574], ["O", 0.6246, 0.7667, 0.8978], ["O", 0.2392, 0.2128, 0.7857], ["O", 0.781, 0.0026, 0.8627], ["Y", 0.629, 0.7066, 0.8062], ["O", 0.473, 0.4977, 0.6644], ["Be", 0.8892, 0.5907, 0.7335], ["O", 0.2818, 0.2569, 0.8529], ["Be", 0.5163, 0.5502, 0.6974], ["O", 0.1829, 0.3909, 0.6622], ["O", 0.8773, 0.6666, 0.6627], ["Y", 0.6535, 0.6469, 0.9342], ["Be", 0.4896, 0.1636, 0.9572], ["O", 0.0074, 0.7294, 0.8136], ["Be", 0.1094, 0.0867, 0.7738], ["O", 0.1596, 0.855, 0.9558], ["O", 0.5199, 0.7379, 0.8427], ["Be", 0.1466, 0.8325, 0.6988], ["Be", 0.0061, 0.114, 0.7294], ["Be", 0.8654, 0.0811, 0.8353], ["O", 0.4824, 0.7993, 0.7904], ["O", 0.0262, 0.1339, 0.9148], ["O", 0.6356, 0.2919, 0.9592], ["O", 0.373, 0.0181, 0.8324], ["O", 0.5054, 0.4613, 0.8182], ["O", 0.8819, 0.1874, 0.9606], ["Be", 0.027, 0.866, 0.7421], ["Be", 0.313, 0.2894, 0.7212], ["O", 0.1629, 0.6413, 0.8363], ["Be", 0.6161, 0.9095, 0.8979], ["O", 0.6072, 0.3541, 0.857], ["O", 0.9987, 0.0242, 0.9635], ["O", 0.346, 0.6851, 0.9569], ["O", 0.0779, 0.9853, 0.8533], ["Be", 0.3834, 0.3235, 0.9435], ["O", 0.0105, 0.5109, 0.6626], ["O", 0.9022, 0.8395, 0.9209], ["Y", 0.2533, 0.6201, 0.7928], ["O", 0.7188, 0.4738, 0.7263], ["O", 0.9783, 0.0863, 0.7626], ["O", 0.3042, 0.6735, 0.6653], ["O", 0.1616, 0.8049, 0.6631], ["O", 0.6448, 0.3026, 0.6653], ["O", 0.6954, 0.6515, 0.8525], ["O", 0.1038, 0.9407, 0.7717], ["Be", 0.9132, 0.397, 0.7713], ["O", 0.998, 0.4888, 0.9565], ["O", 0.7787, 0.0423, 0.8055], ["O", 0.0196, 0.1881, 0.8375], ["O", 0.1915, 0.3929, 0.8903], ["O", 0.1559, 0.183, 0.7147], ["O", 0.0283, 0.6668, 0.7072], ["O", 0.4536, 0.494, 0.8703], ["O", 0.17, 0.6673, 0.9086], ["Be", 0.1622, 0.5218, 0.676], ["Y", 0.0656, 0.4109, 0.8476], ["Be", 0.2426, 0.4679, 0.7294], ["Be", 0.873, 0.543, 0.8755], ["Be", 0.3653, 0.4162, 0.837], ["Y", 0.6554, 0.9728, 0.6964], ["O", 0.6425, 0.6638, 0.7125], ["O", 0.2385, 0.4449, 0.7624], ["Be", 0.5856, 0.4862, 0.851], ["Be", 0.9809, 0.8306, 0.7964], ["Y", 0.7965, 0.284, 0.9302], ["O", 0.2901, 0.135, 0.6673], ["Y", 0.545, 0.9411, 0.8385], ["Y", 0.1608, 0.044, 0.9285], ["Y", 0.8643, 0.8425, 0.8726], ["O", 0.7027, 0.1985, 0.8298], ["O", 0.0823, 0.9252, 0.7091], ["O", 0.8817, 0.4717, 0.8461], ["O", 0.926, 0.2732, 0.8882], ["Be", 0.7012, 0.614, 0.7395], ["O", 0.0051, 0.4666, 0.7986], ["Be", 0.0972, 0.5911, 0.7295], ["O", 0.717, 0.8335, 0.9603], ["O", 0.4759, 0.0198, 0.9596], ["Y", 0.8458, 0.8076, 0.6921]]}, "definitions": "The barrier for holes is the channel's valence edge less the insulator's, and that for electrons is the insulator's conduction edge less the channel's. By our own rule, the glass's valence edge passes over one filled level for every 20 anions, which in oxides usually puts it 0.2 to 0.7 eV under the highest, and with nitrogen can put it further. Its conduction edge passes over up to as many empty levels that are spread over fewer than ten atoms.", "run_times": ["r²SCAN and HSE06 on the channel's crystal (4 atoms): 11 s on 16 vCPUs (Intel Xeon).", "melt, quench and vibrations of the glass with PET-MAD, 6 runs (129 atoms): 2,192 to 3,341 s each on 4 vCPUs (AMD EPYC).", "r²SCAN relaxation of the glass in the DFT code, 6 runs (129 atoms): 73 to 225 s each on 16 vCPUs (AMD EPYC, Intel Xeon).", "levels of the glass in the DFT code, once with HSE06 and twice with dielectric-dependent PBE0, 6 runs (129 atoms): 179 to 435 s each on 16 vCPUs (AMD EPYC, Intel Xeon).", "melt and quench of the insulator on the channel with PET-MAD, 10 runs (306 atoms): 1,515 to 4,765 s each on 16 vCPUs (AMD EPYC).", "r²SCAN relaxation of the stack in the DFT code, 10 runs (396 atoms): 305 to 445 s each on 16 vCPUs (AMD EPYC)."]}